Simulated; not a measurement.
{"formula": "Mg4AgZn3", "space_group": "R-3m", "property": "orbital make-up of the electronic states", "method": {"name": "r²SCAN, with Löwdin's projections of the states", "program": "our DFT code", "known_error": "In our tests on 61 crystals, our DFT code and VASP agreed within 0.05 eV on a centre and 1 point on a share nine times in ten, but another choice of orbitals often changes a share by 10 to 60% of itself, and typically moves a centre by 0.1 eV, or by 0.3 for an early metal's d and 0.7 for a metal's p."}, "notes": ["Our DFT code projects the states on free atoms' orbitals, made orthogonal by Löwdin's method, and our own script averages over energy, so counts and shares are approximate.", "A shell's centre is the mean energy of the middle 80% of its filled states, over all its element's atoms, and its marks are the means around their 10% and 90% points. Its count includes its share of the bonds, so a formally empty shell has one too.", "In our tests against measurement (in arXiv:1505.05245 and arXiv:2007.11150), r²SCAN put the d states of Zn and Cd 1.6 to 3.2 eV too high.", "Energies are from the Fermi level, and states are counted down to −12 eV, or −17 for Zn 3d. A shell may have gaps between its marks, so its centre is a mean and needn't be a level. Weight in a distant band can pull a mark far out, and the centre too.", "Densities of states are of both spins, and are converged to about 5%, except beside narrow peaks and in dips. Those at the Fermi level are averaged over about 0.1 eV, so beside a steep edge they take in its tail."], "caution": "Some of these results are doubtful; see the notes after them.", "structure": {"cell": {"a": 4.631, "c": 22.612}, "sites": [["Mg", "6c", 0, 0, 0.1254], ["Mg", "6c", 0, 0, 0.3754], ["Ag", "3a", 0, 0, 0], ["Zn", "3b", 0, 0, 0.5], ["Zn", "6c", 0, 0, 0.25]], "relaxed_in": "r²SCAN", "starting_structure": "a calculated one from the Alexandria database"}, "values": {"filled_shells": {"Ag 4d": {"electrons_per_atom": 9.9, "centre_eV": -5.6, "lower_mark_eV": -6.0, "upper_mark_eV": -5.0}, "Zn 3d": {"electrons_per_atom": 10.0, "centre_eV": -7.73, "lower_mark_eV": -7.9, "upper_mark_eV": -7.6}}, "states_at_the_fermi_level_per_eV_per_atom": 0.29, "mean_states_per_eV_per_atom_in_ranges_from_the_fermi_level": {"−1.5 to 0 eV": 0.29, "−0.3 to 0 eV": 0.29, "0 to 0.3 eV": 0.28, "0 to 1.5 eV": 0.3}, "shares_at_the_fermi_level_percent": {"Ag 4d": 1, "Zn 3d": 1, "the rest": 98}, "states_at_the_fermi_level_per_eV_per_atom_of_its_element": {"Ag 4d": 0.026, "Zn 3d": 0.004}}, "ground_state": {"method": "r²SCAN", "program": "our DFT code", "energy_above_hull_meV_per_atom": 52, "magnetic_order": "none"}, "notes_on_the_results": {"notes": ["Within 1.5 eV of the Fermi level the density of states, per eV and atom and averaged over about 0.1 eV, is highest (0.33) at +1.05 eV. Within 1.5 eV of the Fermi level it is lowest (0.26) at −0.50 eV.", "The rest of the states lies in shells that aren't named, such as most elements' outer s, or in no orbital, as between the atoms. At the Fermi level it is so large that the named shells are a poor description. Most metals' empty p shells aren't projected on, so their neighbours' counts and shares take in part of that weight."]}, "run_times": {"this_property": ["Our DFT code, r²SCAN single point with density of states (8 atoms, 9×9×9 k-mesh, 17×17×17 k-mesh for the density of states): 23 s on 16 vCPUs (AMD EPYC)."]}}